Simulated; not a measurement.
{"formula": "SrMnCr2O8", "space_group": "P-3m1", "property": "magnetocrystalline anisotropy and orbital moments", "method": {"name": "r²SCAN with spin–orbit coupling, by second variation with a local stand-in for r²SCAN's exchange–correlation kernel in the spins' response", "program": "dft", "known_error": "Our tests hardly cover such a crystal, and so don't give its error."}, "notes": ["These values belong to the calculated collinear order, which may well not be the real one, and another order would have others.", "Orbital moments are means over a site's atoms, within atomic spheres, in second variation, and positive where parallel to the atom's spin.", "The finest k-mesh has 576 points, with 105 empty bands and a smearing of 0.05 eV.", "The anisotropy is for 0 K, and includes the dipolar energy. We haven't tested the orbital moments against measurements.", "The remaining notes are on the crystal's structure and ground state.", "In our tests on oxides of divalent Mn or Ni, the gap in r²SCAN with a U was mostly too narrow, by up to 1.8 eV.", "r²SCAN+U can choose the wrong magnetic order, or give one to a crystal that really has none."], "caution": "Some of these results are doubtful; see the notes after them.", "values": {"anisotropy_constant_MJ_per_m3": -0.076, "anisotropy_energy_meV_per_magnetic_atom": -0.085, "easy_plane_at_right_angles_to": "c", "direction_is_clear_of_the_known_error": null, "field_that_turns_it_out_of_the_plane_T": 0.58, "spin_magnetisation_T": 0.33, "orbital_moments_μB": {"spins along c": {"Mn": -0.002, "Cr": -0.003}, "spins along a": {"Mn": -0.003, "Cr": -0.001}}}, "structure": {"cell": {"a": 5.464, "c": 6.912}, "sites": [["Sr", "1a", 0, 0, 0], ["Mn", "1b", 0, 0, 0.5], ["Cr", "2d", "1/3", "2/3", 0.2259], ["O", "2d", "1/3", "2/3", 0.992], ["O", "6i", 0.1677, 0.8323, 0.3005]], "relaxed_in": "r²SCAN+U (U = 1.7 eV on Mn and 1 eV on Cr)", "starting_structure": "a calculated one from the Alexandria database"}, "ground_state": {"method": "r²SCAN+U", "program": "dft", "energy_above_hull_meV_per_atom": 65, "magnetic_order": "ferromagnetic", "kind_of_order_is_decided_in_this_method": false}, "notes_on_the_results": {"notes": ["These values may be far off, even in sign, since it is an insulator whose Cr has 0 of one spin's d orbitals, and none of the other's, over 80% full.", "Spin–orbit coupling is added to the collinear state by second variation. In r²SCAN the spin moments within atomic spheres are Mn 4.01, Cr 0.16 μB. This calculation leaves out the U, so its moments and gap differ from the ground state's. Without spin–orbit coupling, and on a rough k-mesh, the gap is about 1.4 eV.", "The spins come out lying in the plane at right angles to c. Along c they cost 0.085 meV per magnetic atom more, so K = −0.076 MJ/m³. In our tests on insulators semilocal functionals have missed by as much as this K, so which direction is easiest is in some doubt.", "In meV per magnetic atom, the energy along a less that along c is made of −0.067 from spin–orbit coupling in second variation and −0.017 from the dipolar fields of every atom's moment, an anion's too (without a sample's shape). Half the change in each element's spin–orbit energy is Sr +0.000, Mn −0.027, Cr −0.045, O +0.004. That splits what two elements cause together equally between them, and would add up to the first part if second order were exact.", "As a magnet it has no easy axis, and so no magnetic hardness.", "The remaining notes are on the crystal's structure and ground state.", "The magnetic order is undecided, since the lowest states are too close to rank with confidence.", "The gap depends on the order: in r²SCAN+U and on the same k-points, another state, with opposed spins and no net moment, has a gap that is 0.08 eV wider."]}, "run_times": {"this_property": ["r²SCAN single point with force-theorem magnetic anisotropy (12 atoms, 72 k-points, spin-polarised): 32 s on 4 vCPUs (AMD EPYC).", "r²SCAN single point with force-theorem magnetic anisotropy (12 atoms, 72 k-points, 576-point k-mesh for the non-self-consistent bands, spin-polarised): 41 s on 16 vCPUs (AMD EPYC).", "pymatgen, Ewald sums of magnetic dipoles: 1 s on 4 vCPUs (AMD EPYC).", "Together these used 13 vCPU-minutes."]}}